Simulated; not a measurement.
{"film": "amorphous In–Ga–Zn oxide (In:Ga:Zn = 1:1:2)", "defect": "an oxygen vacancy", "series": "Oxygen vacancies in amorphous In–Ga–Zn oxide (In:Ga:Zn = 1:1:2), from site to site", "method": "Plane-wave PAW DFT in our DFT code, at the one k-point (¼, ¼, ¼) and at the film's own fixed lattice. r²SCAN found the structures, with the middle of a smooth cutoff at 330 eV in the searches and then at 540 eV. HSE06, DD-PBE0 and HISS are single points at those structures, at 510 eV. DD-PBE0 has 1/ε∞ = 0.28 of exact exchange, by the film's calculated ε∞, and HISS is a double range-separated hybrid. An even number of electrons was relaxed without spin, and then tested for a lower magnetic state in r²SCAN, but in the hybrids only at saddles with a narrow gap. \"HSE06, relaxed\" is no single point, but has each structure converged again in HSE06. At each charge DFT relaxed starting structures about the site, and for a full shell that stayed there a learned potential proposed more. The lowest form at the site was taken, which needn't be the lowest in the cell. Where hops were searched, it then settled, step by step, into any lower minimum that it reaches with its electrons kept, either over less than 0.2 eV or, if that minimum is no hop away, by a way no higher than its lowest hop. Values are for the settled form unless they say otherwise. A vacancy lies at that O site of the perfect film which is left over when all O are matched to those by the least movement, so it can move while trapped electrons stay on some of the same metals. An ionised one often settles at another site, and its main level then includes that move. Annealing, which wasn't done, would let an ionised one find lower sites and the glass close up further about it, and so raise its levels. A formation energy has the Fermi level at the conduction edge, counts O from ½O₂ and H from ½H₂ at rest, and has Kumagai and Oba's correction for a charge's images. A level (q/q′) is the Fermi level at which those charges tie. Levels are counted from the same method's conduction edge in the perfect cell, with its atoms at rest, so a negative one is in the gap and a positive one in the band. That edge is at Γ, from a 2×2×2 mesh. Electrons that spread over more than a quarter of the atoms are the band's, and give no value. Atoms' shares and charges, lengths and harmonic wavenumbers are r²SCAN's. A free energy adds the ideal gas and three modes for each atom that comes or goes, and no other change in the film's vibrations or edges. To see whether the glass itself had relaxed, each full shell's form was undone, with any missing O put back in the best of up to 25 holes. A form one hop away wasn't, and may include such a gain. It's the end of one of the lowest few hops, and others may end lower. In, Ga and Zn count as bonded to O within 2.65, 2.35 and 2.5 Å, and to H within 2.45, 2.2 and 2.25. A bond to O is broken or made if it passes that by 0.15 Å on both sides. Coordinates are in Å from the O, the vacant site, the H or the middle of two H.", "film's_making": "The film is modelled by 8 cubic, periodic and stoichiometric cells of 162 atoms, with no surface and no hydrogen of their own. A learned potential cooled each from a melt, at 30 K/ps from 1,900 to 700 K, at no pressure. Most compositions were cooled more slowly, but those like this one then tend to crystallise. r²SCAN relaxed the cells to zero pressure, though a cube keeps a shear stress of about 1 GPa, and aged them: it put a vacancy (neutral, and +2) or a proton at each O, or a hydride beside each metal atom, relaxed, undid that and relaxed again, and kept any form that was over 0.04 eV lower with no O–O or metal–metal bond. A wider search can still find lower ones. A sputtered or ALD film isn't made so, and its structure may differ.", "known_errors": "At 34 sites r²SCAN's search was repeated with twice the effort and another seed. Of their 60 forms, 49 kept their energy within 0.05 eV. Seven came out lower, by up to 0.4 eV (about 30% of r²SCAN's gap), and four higher, by up to 0.75. Forms in five compositions were relaxed again in cells eight times as large, in r²SCAN at the lower cutoff and with no new search. Some bare vacancies then gave their electrons to the band, and fell by 0.4 to 1.5 eV (30% of r²SCAN's gap or more), so the small cell can hold forms that a film wouldn't. They were all three neutral ones whose filled level lay within 0.3 eV of the conduction edge, three of 13 from there to 0.7, and seven of nine at +1 within 0.6, but none of 13 deeper forms. With electrons kept at the defect, 39 levels moved by 0.05 eV (root mean square; 4% of that gap), and 81 formation energies by 0.06, but 20 others, in which more than five atoms move over 0.5 Å, by 0.18 (15%). At the same structures, 16 r²SCAN levels differed in VASP by 0.04 eV, and 40 formation energies by 0.07 (root mean squares; 3 and 5% of the gap). From each method's conduction edge, 29 levels lay on average 0.57 eV higher in r²SCAN than in the RPA with G₀W₀'s edge, and 0.40 higher in HSE06 (19 and 14% of G₀W₀'s gap). DD-PBE0's and HISS's differed from the RPA's by 2 and 5% of it (root mean squares), though their gaps are 17% wider. Where the ionised vacancy barely stays at its site, how far it settles depends on the search. ", "lab_check": "We found no measured thermodynamic level or formation energy of this defect in an amorphous film, so those and their trends with composition are unchecked. In crystalline ZnO, each method makes the vacancy deep, with no stable +1 charge, as is observed. Its filled level's depth there was 32% (1.0 eV) less than its absorption peak's energy in HSE06, which misses our bar of 0.8 eV, and 9 to 11% less in DD-PBE0 and HISS. With no bar set, 53 neutral vacancies' filled levels in amorphous InGaZnO₄ were compared with the mean optical depths of states in two sorts of transistor, which were put down to vacancies only by comparison with DFT. On average HSE06's were 17 and 31% too shallow, DD-PBE0's 36 and 13% too deep, and HISS's within 15%. HSE06's gap of amorphous InGaZnO₄ is 21% under measured ones, and DD-PBE0's and HISS's are 8 to 9% over.", "cell": {"atoms": "In18 Ga18 Zn36 O90", "side_Å": 12.79, "film's_density_g/cm³": 5.67}, "site": "cell 2, site 115 (InGaZn2), an O that was chosen at random, apart from its cell's others", "that_O_in_the_perfect_film": {"its_metals_(and_how_many_O_each_has)": "Ga at 1.92 Å (4 O), Zn at 1.94 Å (4 O), Zn at 2.03 Å (4 O), In at 2.20 Å (6 O)", "Bader_charge_e": -1.3, "electron's_potential_energy_over_the_mean_at_O_eV": -0.21, "atoms_within_3.5_Å_xyz": "O 0.00 0.00 0.00; Ga 0.14 -0.78 -1.75; Zn 1.33 0.94 1.05; Zn -1.06 1.48 -0.88; In -0.65 -1.29 1.66; O -1.54 -0.02 -2.13; O 0.63 0.18 2.76; O 1.58 -0.08 -2.57; O 0.17 -2.96 0.82; O -2.15 0.02 2.42; O 2.42 -2.06 -0.63; O 0.06 -2.56 -2.00; O 0.07 2.60 -1.99; O 1.97 2.75 0.61; O -2.83 1.96 -0.26; O -0.80 2.75 1.97; O 3.15 0.18 1.52"}, "cell's_gap_eV": {"r²SCAN": 1.35, "HSE06": 2.46, "DD-PBE0": 3.45, "HISS": 3.37, "HSE06, relaxed": 2.51}, "calculated_static_permittivity_in_the_correction": 11.5, "charges": [{"charge": "+2", "starting_structures": "30, of which 6 went to another place or bonding", "film's_change": {"furthest_move": "Zn by 2.26 Å", "move_over_0.5_Å": "4 Zn, 1 Ga and 3 O", "bonds_broken": "1 In–O, 1 Ga–O and 6 Zn–O", "bonds_made": "2 In–O, 1 Ga–O and 4 Zn–O"}, "atoms_within_3.5_Å_xyz": "Zn -1.31 1.67 -1.14; In -0.67 -1.32 1.91; O -1.49 -0.05 -1.93; Zn 1.70 1.68 -1.07; Ga 0.05 -0.75 -2.70; O 0.56 0.17 2.75; O 1.60 0.21 -2.36; O 0.11 -2.79 0.79; O 2.36 -1.84 -0.54; O 0.11 2.59 -1.99; O 1.93 2.59 0.55; O -2.21 0.01 2.49; O 0.21 -2.50 -2.32", "formation_energy_eV": {"r²SCAN": 3.5, "HSE06": 3.83, "DD-PBE0": 4.75, "HISS": 4.99, "HSE06, relaxed": 3.88}, "of_which_the_images'_correction_in_r²SCAN_eV": 0.54, "a_lower_form_one_hop_away": {"hop": "the vacancy moves", "barrier_in_r²SCAN_eV": 1.26, "formation_energy_eV": {"r²SCAN": 2.7, "HSE06": 2.95, "DD-PBE0": 3.84, "HISS": 3.99, "HSE06, relaxed": 2.99}, "notes": ["This site's list of hops leaves it out, as its search keeps only one for each place and each highest saddle.", "As an exception, this one was undone too, in r²SCAN at the lower cutoff, which showed no gain of the film's own of over 0.05 eV."]}}, {"charge": "+1", "starting_structures": "4, of which 1 gave electrons to the conduction band", "trapped_electrons": {"of_the_highest_filled_level": "Zn with 3 O has 21% (and gains 0.32 e), Zn with 3 O has 17% (and gains 0.22 e), In with 5 O has 6% (and gains 0.15 e)", "closest_of_those_metals": "Zn–Zn at 2.85 Å, against 3.12 in the perfect film"}, "film's_change": {"furthest_move": "Ga by 1.03 Å", "move_over_0.5_Å": "1 Ga and 1 O", "bonds_made": "1 Ga–O"}, "trapped_electrons'_Kohn–Sham_level_eV": {"r²SCAN": -0.6, "HSE06": -1.14, "DD-PBE0": -2.01, "HISS": -1.67, "HSE06, relaxed": -1.16}, "formation_energy_eV": {"r²SCAN": 4.18, "HSE06": 4.31, "DD-PBE0": 4.83, "HISS": 5.23, "HSE06, relaxed": 4.33}, "of_which_the_images'_correction_in_r²SCAN_eV": 0.14}, {"charge": "0", "starting_structures": "35", "trapped_electrons": {"of_the_highest_filled_level": "Zn with 3 O has 20% (and gains 0.62 e), Zn with 3 O has 15% (and gains 0.33 e), In with 5 O has 7% (and gains 0.26 e)", "closest_of_those_metals": "Zn–Zn at 2.40 Å, against 3.12 in the perfect film"}, "film's_change": {"furthest_move": "Ga by 1.07 Å", "move_over_0.5_Å": "1 Ga, 2 Zn and 2 O", "bonds_broken": "1 In–O and 2 Zn–O", "bonds_made": "1 Ga–O and 1 Zn–O"}, "atoms_within_3.5_Å_xyz": "Zn 0.67 1.08 1.02; Zn -0.89 1.24 -0.80; In -0.71 -1.21 1.58; O -1.48 -0.11 -2.07; O 0.66 0.23 2.82; Ga 0.07 -0.85 -2.80; O 0.12 -2.87 0.74; O 1.65 -0.02 -2.52; O 2.43 -1.99 -0.55; O 0.05 2.57 -2.02; O 1.88 2.60 0.82; O -2.75 1.87 -0.27; O -2.23 0.01 2.49", "trapped_electrons'_Kohn–Sham_level_eV": {"r²SCAN": -0.54, "HSE06": -1.1, "DD-PBE0": -1.95, "HISS": -1.56, "HSE06, relaxed": -1.2}, "formation_energy_eV": {"r²SCAN": 3.93, "HSE06": 3.84, "DD-PBE0": 3.97, "HISS": 4.49, "HSE06, relaxed": 3.83}}], "level_(+2/0)_from_the_conduction_edge_eV": {"r²SCAN": 0.21, "HSE06": 0.01, "DD-PBE0": -0.39, "HISS": -0.25, "HSE06, relaxed": -0.02}, "that_level_with_the_lower_forms_one_hop_away_eV": {"r²SCAN": 0.62, "HSE06": 0.45, "DD-PBE0": 0.06, "HISS": 0.25, "HSE06, relaxed": 0.42}, "stable_charge_at_the_conduction_edge,_before_any_hop": {"r²SCAN": "+2", "HSE06": "+2", "DD-PBE0": "0", "HISS": "0", "HSE06, relaxed": "0"}, "those_methods_agree_on_it": false, "levels_with_every_charge_at_the_chosen_site_eV": {"(+2/+1)": {"r²SCAN": 0.68, "HSE06": 0.48, "DD-PBE0": 0.08, "HISS": 0.24, "HSE06, relaxed": 0.45}, "(+1/0)": {"r²SCAN": -0.25, "HSE06": -0.47, "DD-PBE0": -0.86, "HISS": -0.74, "HSE06, relaxed": -0.5}}, "correlation_energy_U_there,_the_second_electron's_level_less_the_first's_eV": {"r²SCAN": -0.93, "HSE06": -0.95, "DD-PBE0": -0.94, "HISS": -0.99, "HSE06, relaxed": -0.95}, "notes": ["At charge +2, the film doesn't go back once the defect is undone, but in r²SCAN stays 0.14 eV over where it began.", "At charge +1, in r²SCAN, the highest filled level lies over the conduction edge or within 0.6 eV of it, so in a larger cell the band may take its electrons.", "At charge 0, the film doesn't go back once the defect is undone, but in r²SCAN stays 0.18 eV over where it began.", "In DD-PBE0, HISS and relaxed HSE06, the other charge is the stable one after that hop."], "note_on_the_runs": "A run of rough relaxations has up to four, with the time of all and the steps of the longest.", "run_times": ["rough r²SCAN relaxations of a search, in our DFT code, 36 runs (161 to 162 atoms): 45 to 598 s each on 8 vCPUs (AMD EPYC).", "relaxations with a learned potential, and not DFT, 2 runs (161 atoms): 4 s each on one shared H100.", "r²SCAN relaxation and single point, in our DFT code, 7 runs (161 to 162 atoms): 161 to 286 s each on 8 vCPUs (AMD EPYC, Intel Xeon).", "single points in HSE06, DD-PBE0, HISS, with the search for lower states, in our DFT code, 3 runs (161 to 162 atoms): 44 to 55 s each on one H200.", "HSE06 relaxation and single point, in our DFT code, 3 runs (161 to 162 atoms): 19 to 26 s each on one H200.", "rough r²SCAN relaxations of a search, in our DFT code, 4 runs (161 to 162 atoms): 88 to 563 s each on 4 vCPUs (AMD EPYC, Intel Xeon).", "single points in HSE06, DD-PBE0, HISS, with the search for lower states, in our DFT code, 2 runs (161 atoms): 44 to 133 s each on one H100.", "HSE06 relaxation and single point, in our DFT code, 2 runs (161 atoms): 22 to 60 s each on one H100.", "the molecule O₂ in each method, in our DFT code (2 atoms): 54 s on one H200.", "r²SCAN force constants by finite differences, in our DFT code (162 atoms): 299 s on 8 vCPUs (AMD EPYC).", "r²SCAN saddle search and single point, in our DFT code (161 atoms): 242 s on 8 vCPUs (AMD EPYC).", "single points in r²SCAN, HSE06, DD-PBE0, HISS, with the search for lower states, in our DFT code (162 atoms): 120 s on one H200.", "single points in HSE06, with the search for lower states, in our DFT code (162 atoms): 39 s on one H200."]}